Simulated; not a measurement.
{"formula": "Mg2PdIn8", "space_group": "P4/mmm", "property": "electric field gradients and quadrupole couplings", "method": {"name": "r²SCAN", "program": "our DFT code", "known_error": "In our tests on 74 crystals, 83 quadrupole couplings of various elements lay typically 10% from the measured ones, and within 25% four times in five, though small ones can be far off."}, "notes": ["The gradients are for atoms at rest. Vzz is the tensor's principal value of largest size. A coupling is the size of eQVzz/h, for the isotope's tabulated quadrupole moment Q (Stone, IAEA, INDC(NDS)-0833, 2021). A site's number counts its element's sites in the structure's order.", "Spin–orbit coupling is left out, which can move the gradients at and beside In. In our tests it moved some heavy elements' by next to nothing, and Bi's in Bi₂Se₃ by over half.", "The gradient at Pd is what is left of large parts that cancel. In our repeats of gradients over 0.3 × 10²¹ V/m² that passed our other checks, our DFT code's and VASP's sizes differed by over a quarter at 3 of 36 sites of Pd and 12 of 55 of Pt."], "caution": "Some of these results are doubtful; see the notes after them.", "values": {"sites": {"Mg": {"Vzz_1e21_V_per_m2": 0.36, "asymmetry": 0.0, "isotope": "25Mg", "quadrupole_coupling_size_MHz": 1.72, "highest_NQR_line_MHz": 0.515}, "Pd": {"Vzz_1e21_V_per_m2": 0.21, "asymmetry": 0.0, "isotope": "105Pd", "quadrupole_coupling_size_MHz": 3.38, "highest_NQR_line_MHz": 1.01}, "In1": {"Vzz_1e21_V_per_m2": -3.57, "asymmetry": 0.92, "Vzz_axis": "at right angles to c", "isotope": "115In", "quadrupole_coupling_size_MHz": 66.7, "highest_NQR_line_MHz": 10.3}, "In2": {"Vzz_1e21_V_per_m2": 1.61, "asymmetry": 0.0, "Vzz_axis": "along c", "isotope": "115In", "quadrupole_coupling_size_MHz": 30.0, "highest_NQR_line_MHz": 4.99}, "In3": {"Vzz_1e21_V_per_m2": 10.4, "asymmetry": 0.62, "Vzz_axis": "at right angles to c", "isotope": "115In", "quadrupole_coupling_size_MHz": 193, "highest_NQR_line_MHz": 31.2}}}, "structure": {"cell": {"a": 4.589, "c": 12.274}, "sites": [["Mg", "2g", 0, 0, 0.315], ["Pd", "1a", 0, 0, 0], ["In", "2e", 0, 0.5, 0.5], ["In", "2h", 0.5, 0.5, 0.308], ["In", "4i", 0, 0.5, 0.1293]], "relaxed_in": "r²SCAN", "starting_structure": "a calculated one from the Alexandria database"}, "ground_state": {"method": "r²SCAN", "program": "our DFT code", "energy_above_hull_meV_per_atom": 41, "magnetic_order": "none"}, "notes_on_the_results": {"notes": ["At In1, a coarser mesh of k-points changes the gradient by 8%.", "By Löwdin's projections, In1's p orbital along the axis of Vzz holds 0.78 electrons, and the two across it 0.66 each on average; In2's p orbital along the axis of Vzz holds 0.65 electrons, and the two across it 0.79 each on average; In3's p orbital along the axis of Vzz holds 0.56 electrons, and the two across it 0.74 each on average. These counts move charge from anions to cations, so they compare only between sites with like neighbours, and to about 0.03 electron. In our tests an imbalance of under 0.2 electron followed the gradient poorly.", "At Mg and Pd, a coarser mesh of k-points may change the gradient by up to a quarter, or by 0.04 × 10²¹ V/m² where it is small.", "Where the asymmetry is near 1, Vzz's sign and axis say little."]}, "run_times": {"this_property": ["Our DFT code, r²SCAN single point with electric field gradients (11 atoms, 726 k-points): 9 s on 16 vCPUs (AMD EPYC).", "Our DFT code, r²SCAN single point with electric field gradients (11 atoms, 324 k-points): 16 s on 4 vCPUs (AMD EPYC).", "Our DFT code, r²SCAN single point (11 atoms, 324 k-points): 23 s on 4 vCPUs (AMD EPYC).", "Together these used 5.0 vCPU-minutes."]}}